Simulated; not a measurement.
{"formula": "Li2CdZrSe4", "space_group": "P2/m", "property": "effective masses", "method": {"name": "r²SCAN without spin–orbit coupling or phonons, as the bare bands' conductivity masses, averaged over each edge's carriers at 300 K", "program": "The DFT code and BoltzTraP2 26.3.1", "known_error": "In our tests against HSE06 with spin–orbit coupling, r²SCAN's mean masses were 8% off for the electrons of 12 semiconductors and 13% off for the holes of nine, which were mostly too light."}, "notes": ["A carrier's mass is the harmonic mean over directions.", "The distance to the next band is the least at one k-point, among the states within 0.1 eV of the edge.", "Coordinates of k are in the reciprocal axes of the conventional cell."], "structure": {"cell": {"a": 6.82, "b": 3.901, "c": 6.879, "beta": 110.07}, "sites": [["Li", "1a", 0, 0, 0], ["Li", "1f", 0, 0.5, 0.5], ["Cd", "1e", 0.5, 0.5, 0], ["Zr", "1g", 0.5, 0, 0.5], ["Se", "2m", 0.2601, 0, 0.7422], ["Se", "2n", 0.2494, 0.5, 0.2676]], "relaxed_in": "r²SCAN", "starting_structure": "a calculated one from the Alexandria database"}, "values": {"electron_mass_mₑ": 0.54, "electron_masses_by_direction_mₑ": {"along b": 0.24, "along [101]": 0.7, "along [10−1]": 16}, "electron_density_of_states_mass_mₑ": 1.1, "effective_density_of_conduction_states_at_300_K_per_cm3": 2.9e+19, "conduction_bottom_at": "Γ", "distance_to_the_next_conduction_band_eV": 1.06, "hole_mass_mₑ": 0.63, "hole_masses_by_direction_mₑ": {"along b": 0.27, "at 8° from c": 1.2, "at 8° from the normal to the bc plane": 5.8}, "hole_density_of_states_mass_mₑ": 1.6, "effective_density_of_valence_states_at_300_K_per_cm3": 5e+19, "valence_top_at": "zone-boundary point k = (0.5, 0, −0.5)", "distance_to_the_next_valence_band_eV": 0.23}, "ground_state": {"method": "r²SCAN", "program": "dft", "energy_above_hull_meV_per_atom": 59, "magnetic_order": "none"}, "notes_on_the_results": {"notes": ["The remaining notes are on the crystal's structure and ground state.", "At its size, the gap in r²SCAN is typically 20 to 40% too narrow, by our tests, and can be under half the real one."]}, "run_times": {"this_property": ["r²SCAN single point with band energies (8 atoms, 120 k-points, bands at 100 k-points): 18 s on 4 vCPUs (Intel Xeon).", "r²SCAN single point with band energies, 4 runs (8 atoms, 120 k-points): from 10 s (bands at 320 k-points) to 14 s (bands at 260 k-points) on 16 vCPUs (Intel Xeon), summing to 51 s.", "BoltzTraP2, band interpolation and Boltzmann transport (8 atoms, 6 bands, 603 irreducible k-points): 12 s on 4 vCPUs (AMD EPYC).", "Together these used 16 vCPU-minutes."]}}